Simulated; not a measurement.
{"formula": "NH4AlF4", "space_group": "P4_2/mbc", "property": "refractive index and optical absorption", "method": {"name": "r²SCAN+rVV10 by independent particles, moved to HSE06's gap, without excitons, local fields, phonons or spin–orbit coupling", "program": "dft", "known_error": "In our tests on 54 crystals with direct gaps over 1.2 eV, it missed the refractive index measured below the gap by 3% on average, while Abbe numbers were about a quarter too high, and absorption near the edge was often only half the measured."}, "notes": ["Local fields would lower the index and the absorption most for light polarised perpendicular to its layers. In our tests on four layered semiconductors, that index less the one within the layers was 0.2 to 0.6 too high, so a large birefringence may be half the real one, and a small one many times too small or of the wrong sign.", "The onsets rest on HSE06's gap, which is too narrow in such halides, and leave out excitons, which lower a real edge and so take back part of that error. In our tests on five, that gap lay from 1.5 eV under the measured edge of absorption to 0.3 above it.", "The remaining notes are on the crystal's structure and ground state.", "The gap in r²SCAN+rVV10 is typically 20 to 30% too narrow, by our tests."], "values": {"refractive_index_at_long_wavelengths": 1.42, "electronic_permittivity": 2.01, "refractive_index_at_589_nm": 1.42, "refractive_index_at_589_nm_by_polarisation": {"across c": 1.43, "along c": 1.41}, "birefringence_at_long_wavelengths": 0.011, "birefringence_at_589_nm": 0.012, "abbe_number": 130, "onset_of_direct_absorption_at_1_per_μm_eV": 9.89, "onset_above_band_gap_eV": 0.44, "onset_of_direct_absorption_at_10_per_μm_eV": 10.43, "direct_absorption_at_589_nm_per_μm": 0, "efficiency_of_an_ideal_solar_cell_0.5_μm_thick_by_direct_absorption_percent": 0.0}, "measured": ["Measured on NH4AlF4 (phase not stated): refractive index 1.4 (at 589 nm)."], "structure": {"cell": {"a": 5.016, "c": 12.609}, "sites": [["N", "4b", 0, 0, 0.25], ["H", "16i", 0.0013, 0.1684, 0.2033], ["Al", "4c", 0, 0.5, 0], ["F", "8f", 0, 0.5, 0.1407], ["F", "8h", 0.1958, 0.1962, 0]], "relaxed_in": "r²SCAN+rVV10", "starting_structure": "a measured one from the Crystallography Open Database"}, "ground_state": {"method": "r²SCAN+rVV10", "program": "dft", "energy_above_hull_meV_per_atom": 0, "magnetic_order": "none"}, "notes_on_the_results": {"notes": ["Every transition is moved up by 1.55 eV, which makes the least direct gap 9.45 eV, as in HSE06. That is also its band gap.", "The transition across r²SCAN+rVV10's least direct gap, at Γ, is forbidden or nearly so: its Kane energy 2|p|²/m is under 0.01 eV. The first transition at that point whose mean Kane energy is 1 eV or more lies 0.42 eV higher.", "Direct absorption that is under 1 per μm, but can still matter in a thick piece, begins at the least direct gap of 9.45 eV.", "Some polarisation reaches 1 per μm at 9.88 eV, and at 10.06 eV all of them do, a spread of 0.18 eV. By axis, it is first reached at 9.88 eV across c and 10.06 eV along c.", "Up to 16 eV, the mean ε₂, smoothed, has peaks of 1.5 at 13.4 eV and 1.2 at 14.8 eV."]}, "run_times": {"this_property": ["HSE06 single point with band energies (40 atoms, 16 k-points, bands at 3 k-points): 19 s on 16 vCPUs (AMD EPYC).", "r²SCAN+rVV10 single point with independent-particle optics (40 atoms, 64 k-points, 100 empty bands): 6.4 min on 4 vCPUs (AMD EPYC).", "r²SCAN+rVV10 single point with independent-particle optics (40 atoms, 64 k-points, 1 k-point for the optics, 73 empty bands): 13 s on 16 vCPUs (AMD EPYC).", "Together these used 34 vCPU-minutes."]}}